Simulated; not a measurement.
{"formula": "C24H12Br2O6", "space_group": "P-1", "property": "relaxed structure and formation energy", "method": {"name": "r²SCAN+rVV10", "program": "dft", "known_error": "On molecular and organic crystals with hydrogen in our tests, none with a Hubbard U, it put 14 formation energies 0.1 eV per atom below their measured enthalpies, and made volumes 5% too small, on average. Its competing phases and elements may have used any of our builds. Put on one zero, their energies agreed within 0.13 meV per atom in nine of ten, but about one magnetic run in fifty ended in another state."}, "notes": ["The hull is built from a list of measured and predicted phases of these elements, in the same method. Most of those were relaxed by a learned potential and then loosely by DFT, which in a few left the potential's cell as it was.", "The formation energy leaves out zero-point energy, which matters with so much hydrogen.", "The cohesive energy is relative to free atoms, and not to free molecules.", "An organic compound can lie far above the hull and still keep, since its bonds change only over high barriers.", "The groups are judged by their atoms' distances, and leave out bonds to metals.", "A label such as C1 counts that element's sites, in the structure's order.", "The formation energy is relative to graphite, H₂ molecules, O₂ molecules and solid Br₂.", "Our list of phases has no other structure of this formula, so none was compared.", "In a crystal of molecules, the gap in r²SCAN+rVV10 was typically 35 to 45% narrower than by G₀W₀ in our tests."], "values": {"formation_energy_eV_per_atom": -0.067, "energy_above_hull_meV_per_atom": 394, "cohesive_energy_eV_per_atom": 5.36, "band_gap_eV": 3.67, "gap_is_direct": false, "least_direct_gap_eV": 3.73, "density_g_per_cm3": 1.9, "volume_Å3_per_atom": 11.07, "magnetic_order": "none", "covalent_groups_of_non_metals_per_formula_unit": {"C24H12Br2O6": 1}, "dimensions_of_bonding": 0, "is_polar": false, "nearest_neighbours_Å": {"C–H": 1.07, "C–C": 1.36, "C–O": 1.36, "C–Br": 1.87}, "neighbours": {"C1, C2, C3, C5, C9 and C11": "1 H at 1.07 to 1.08 Å, 1 O at 1.36 Å and 1 C at 1.36 to 1.37 Å (O–C–C 109 to 111°)", "C4, C6, C7, C10 and C12": "3 C at 1.36 to 1.46 Å", "C8": "2 C at 1.36 and 1.44 Å (108° apart) and 1 Br at 1.87 Å", "H1, H2, H3, H4, H5 and H6": "1 C at 1.07 to 1.08 Å", "O1, O2 and O3": "2 C at 1.36 Å (107° apart)", "Br": "1 C at 1.87 Å"}, "lowest_mixture_of_other_formulas": [{"formula": "C", "share_of_atoms": 0.534}, {"formula": "(H3O)Br·2H2O", "space_group": "Cc", "share_of_atoms": 0.375, "formation_energy_eV_per_atom": -0.978, "structure_is_from": "the Materials Project"}, {"formula": "(H3O)Br", "space_group": "R3m", "share_of_atoms": 0.057, "formation_energy_eV_per_atom": -0.827, "structure_is_from": "the Materials Project"}, {"formula": "CO2", "space_group": "Pa-3", "share_of_atoms": 0.034, "formation_energy_eV_per_atom": -1.384, "structure_is_from": "the Materials Project"}], "energy_above_that_mixture_meV_per_atom": 394}, "measured": ["Measured at 200 K: a = 6.926 Å, b = 7.397 Å, c = 11.651 Å, α = 72.78°, β = 78.03° and γ = 63.60° (Fallon et al., Chemical Science, 2012; COD 1515155). The relaxed volume is 4.2% smaller. In the measured cell, the relaxed fractional coordinates put the farthest atom 0.52 Å from its measured place.", "Measured: volume 11.56 Å³/atom (200 K, diffraction)."], "structure": {"cell": {"a": 6.516, "b": 7.275, "c": 11.81, "alpha": 72.85, "beta": 82.45, "gamma": 65.58}, "sites": [["C", "2i", 0.024, 0.0147, 0.1381], ["C", "2i", 0.1705, 0.2005, 0.4114], ["C", "2i", 0.1501, 0.1489, 0.727], ["C", "2i", 0.1714, 0.8333, 0.8382], ["C", "2i", 0.1477, 0.4851, 0.8746], ["C", "2i", 0.2434, 0.6083, 0.8927], ["C", "2i", 0.2879, 0.9413, 0.7489], ["C", "2i", 0.3537, 0.0522, 0.3758], ["C", "2i", 0.3828, 0.3578, 0.3049], ["C", "2i", 0.4252, 0.4714, 0.9752], ["C", "2i", 0.4226, 0.2769, 0.9984], ["C", "2i", 0.4964, 0.1516, 0.3064], ["H", "2i", 0.0227, 0.1976, 0.4636], ["H", "2i", 0.0069, 0.5173, 0.8225], ["H", "2i", 0.1601, 0.0192, 0.0766], ["H", "2i", 0.1603, 0.2884, 0.6673], ["H", "2i", 0.4178, 0.4951, 0.2643], ["H", "2i", 0.4788, 0.8738, 0.9448], ["O", "2i", 0.0387, 0.8225, 0.2044], ["O", "2i", 0.1868, 0.3891, 0.3682], ["O", "2i", 0.2554, 0.2832, 0.9377], ["Br", "2i", 0.3978, 0.7702, 0.4097]], "relaxed_in": "r²SCAN+rVV10", "before_relaxation": {"source": "a measured one from the Crystallography Open Database", "space_group": "P-1", "cell": {"a": 6.926, "b": 7.397, "c": 11.651, "alpha": 72.78, "beta": 78.03, "gamma": 63.6}, "sites": [["C", "2i", 0.0099, 0.0442, 0.1441], ["C", "2i", 0.1464, 0.1861, 0.4008], ["C", "2i", 0.1514, 0.1276, 0.721], ["C", "2i", 0.1919, 0.8153, 0.835], ["C", "2i", 0.1989, 0.4605, 0.8744], ["C", "2i", 0.2724, 0.5894, 0.8921], ["C", "2i", 0.302, 0.927, 0.7451], ["C", "2i", 0.3413, 0.0471, 0.3714], ["C", "2i", 0.3416, 0.3576, 0.3034], ["C", "2i", 0.4365, 0.4662, 0.975], ["C", "2i", 0.4498, 0.27, 0.9993], ["C", "2i", 0.4723, 0.155, 0.3075], ["H", "2i", 0.0284, 0.1545, 0.4437], ["H", "2i", 0.0877, 0.5012, 0.8242], ["H", "2i", 0.1187, 0.0757, 0.0889], ["H", "2i", 0.1772, 0.2383, 0.6639], ["H", "2i", 0.384, 0.4688, 0.266], ["H", "2i", 0.4538, 0.8464, 0.9487], ["O", "2i", 0.0381, 0.8502, 0.2122], ["O", "2i", 0.1426, 0.3813, 0.3596], ["O", "2i", 0.3052, 0.2636, 0.9385], ["Br", "2i", 0.4186, 0.7614, 0.4067]]}}, "notes_on_the_results": {"notes": ["DFT reaches this structure both by itself and after a learned potential has taken the relaxation's first steps. No distortion of lower symmetry was looked for, except any that an order of spins or orbitals brings, so the crystal may be unstable against one.", "The strongest bonds, judged by their lengths, form separate C₂₄H₁₂O₆Br₂ groups, and the shortest contact between those is H–O at 2.37 Å. Between atoms other than H it is O–O at 3.00 Å.", "No moments survive from a start with parallel spins.", "The band gap is indirect, from Γ to the zone-boundary point k = (0.5, 0, 0.5). The least direct gap lies at the zone-boundary point k = (0.5, 0, 0.5). Here k is in the reciprocal axes of the conventional cell."]}, "run_times": {"relaxation_and_ground_state": ["The learned potential PET-MAD, first guess at the structure, which DFT may not use (44 atoms): 36 s on 4 vCPUs (AMD EPYC).", "r²SCAN+rVV10 single point, 2 runs (44 atoms, 18 k-points, spin-polarised): 11 to 15 s each on 16 vCPUs (AMD EPYC).", "r²SCAN+rVV10 relaxation, 6 runs (44 atoms): from 9 s (24 k-points, 2 steps) to 37 s (18 k-points, 15 steps) on 16 vCPUs (AMD EPYC), summing to 2.1 min.", "r²SCAN+rVV10 single point with band energies, 3 runs (44 atoms, 24 k-points): from 11 s (bands at 15 k-points) to 26 s (bands at 112 k-points) on 16 vCPUs (AMD EPYC), summing to 53 s.", "Together these used 57 vCPU-minutes."]}}